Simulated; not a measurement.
{"formula": "GeSb4Te7", "space_group": "P-3m1", "property": "electric field gradients and quadrupole couplings", "method": {"name": "r²SCAN+rVV10", "program": "dft", "known_error": "These runs use's own PAW data, which differ from the ground state's."}, "notes": ["The gradients are for atoms at rest. Vzz is the tensor's principal value of largest size. A coupling is the size of eQVzz/h, for the isotope's tabulated quadrupole moment Q (Stone, IAEA, INDC(NDS)-0833, 2021). A site's number counts its element's sites in the structure's order.", "Spin–orbit coupling is left out, which can move the gradients at and beside Sb and Te. In our tests it moved some heavy elements' by next to nothing, and Bi's in Bi₂Se₃ by over half.", "The remaining notes are on the crystal's structure and ground state.", "Without spin–orbit coupling, a narrow gap in r²SCAN+rVV10 of a compound of Sb, Te, Hg or Tl can be too wide as well as too narrow.", "With spin–orbit coupling a gap in r²SCAN+rVV10 is usually too narrow, so it needn't be nearer the real one than the gap without."], "caution": "Some of these results are doubtful; see the notes after them.", "values": {"sites": {"Ge": {"Vzz_1e21_V_per_m2": 0.53, "asymmetry": 0.0, "isotope": "73Ge", "quadrupole_coupling_size_MHz": 2.51, "highest_NQR_line_MHz": 0.419}, "Sb1": {"Vzz_1e21_V_per_m2": 0.4, "asymmetry": 0.0, "Vzz_axis": "along c", "isotope": "121Sb", "quadrupole_coupling_size_MHz": 5.24, "highest_NQR_line_MHz": 1.57}, "Sb2": {"Vzz_1e21_V_per_m2": 1.23, "asymmetry": 0.0, "Vzz_axis": "along c", "isotope": "121Sb", "quadrupole_coupling_size_MHz": 16.2, "highest_NQR_line_MHz": 4.86}, "Te1": {"Vzz_1e21_V_per_m2": 12.5, "asymmetry": 0.0}, "Te2": {"Vzz_1e21_V_per_m2": -3.42, "asymmetry": 0.0}, "Te3": {"Vzz_1e21_V_per_m2": -2.9, "asymmetry": 0.0}, "Te4": {"Vzz_1e21_V_per_m2": 5.48, "asymmetry": 0.0}}}, "structure": {"cell": {"a": 4.269, "c": 24.073}, "sites": [["Ge", "1a", 0, 0, 0], ["Sb", "2d", "1/3", "2/3", 0.1527], ["Sb", "2d", "1/3", "2/3", 0.4176], ["Te", "1b", 0, 0, 0.5], ["Te", "2c", 0, 0, 0.2233], ["Te", "2d", "1/3", "2/3", 0.6532], ["Te", "2d", "1/3", "2/3", 0.9306]], "relaxed_in": "r²SCAN+rVV10", "starting_structure": "a calculated one from the Materials Project"}, "ground_state": {"method": "r²SCAN+rVV10", "program": "dft", "energy_above_hull_meV_per_atom": 2, "magnetic_order": "none"}, "notes_on_the_results": {"notes": ["At Sb1, a coarser mesh of k-points changes the gradient by 13%.", "By Löwdin's projections in the DFT code, Sb1's p orbital along the axis of Vzz holds 0.92 electrons, and the two across it 0.93 each on average; Sb2's p orbital along the axis of Vzz holds 0.91 electrons, and the two across it 0.93 each on average. These counts move charge from anions to cations, so they compare only between sites with like neighbours, and to about 0.03 electron. In our tests an imbalance of under 0.2 electron followed the gradient poorly."]}, "run_times": {"this_property": ["r²SCAN+rVV10 single point with electric field gradients (12 atoms, 576 k-points): 51 s on 4 vCPUs (Intel Xeon).", "r²SCAN+rVV10 single point with electric field gradients on a coarser k-mesh as a check (12 atoms, 288 k-points): 41 s on 4 vCPUs (Intel Xeon).", "r²SCAN+rVV10 single point (12 atoms, 144 k-points): 25 s on 4 vCPUs (AMD EPYC).", "Together these used 7.8 vCPU-minutes."]}}